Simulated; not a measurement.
{"fragment": "TaCl5", "formula": "TaCl5", "covered_by": "Cl*, 12 in the cell, or 7.9 a nm²", "face": "TaSi₂(10-12)", "about": "Part of a network of reactions for the thermal atomic layer deposition of TaSi2 on itself. The slab was cut from the crystal at rev-vdW-DF2's lattice (a = 4.800, c = 6.586 Å), and is 7.6 Å thick, with its lowest 52% of atoms held and Si outermost. In rev-vdW-DF2 it had the lowest surface energy of 24 endings of 6 low-index faces that aren't polar, each in its smallest cell, at chemical potentials midway between those of the film's equilibria with its two neighbouring solids. In rev-vdW-DF2's tests of this slab with Cl, CO and an adatom, a finer k-mesh than the energies' moved an energy of adsorption by up to 0.009 eV (0.6%), a wider cell (where the site was the same) by 0.01 eV (0.7%), and more held layers by 0.06 eV (3.8%), where the percentages are of those energies' mean size.", "method": "Plane-wave PAW DFT in our DFT code. rev-vdW-DF2 made the structures and vibrations, from starts that learned potentials proposed, and r²SCAN+rVV10, optB88-vdW and RPBE are single points on those structures. optB88-vdW is close kin to rev-vdW-DF2, so their agreement shows little. RPBE has no dispersion, so it binds large fragments too weakly, to the slab and to each other. A star marks what is adsorbed. Energies are electronic, with no zero-point energy unless they say so. PET-MAD ran with D3 dispersion. The slab is Ta27Si60, with its lowest 45 atoms held, in a cell of 1.53 nm² by 27.5 Å, with a dipole correction. Its k-mesh is 2×2 shifted for structures and 3×3 shifted for energies, which are extrapolated from a Gaussian smearing of 0.2 eV. Each energy had a search for lower electronic states. rev-vdW-DF2's also tested for a magnet, and the other methods have spin only where it found one. In a bond or a structure the slab's atoms are marked (s) and the layer's (l), and z is from the slab's highest atom under the layer alone. Atoms count as bonded within 1.22 times the sum of their covalent radii plus 0.1 Å, and hollows of different stacking aren't told apart. Wavenumbers are with the slab held still, so by the reduced mass the stretch of a bond to one of its atoms is too low, by up to about half where that atom is much the lighter. The layer is held still too, so the stretch of a heavy atom's bond to one of its light atoms can be several times too low. The layer's copies are spectators, and whatever the equation names is added to them. Every structure has that same count, which stay whole on the slab but are arranged anew, and its energy is taken against the layer alone, as its own search arranged it, which needn't be the lowest way. What is added can squeeze the spectators into the rest of a small cell, which can cost more than on a wide face at this coverage. Only a metal atom that is added, bare or in a complex, may bond to spectators, and not if one of its ligands is their like. Any other bond to one counts as another species, and so as another step. Whether such a layer would form, or last at a process's temperature, isn't tested here.", "the_layer_alone_in_rev-vdW-DF2": {"copies_by_their_bonds": {"Cl to 1 Si and 1 Ta": 6, "Cl to 1 Si": 5, "Cl to 2 Ta": 1}, "it_rebuilds_the_face": "It moves atoms of the slab by up to about 1.3 Å."}, "known_errors": ["Against 9 binding energies of H, O and small molecules on Ru, Rh and Ir, derived from measurements, the mean absolute error was 0.33 eV (29% of the mean size) in rev-vdW-DF2, 0.49 (43%) in r²SCAN+rVV10, 0.33 (29%) in optB88-vdW and 0.29 (25%) in RPBE. In rev-vdW-DF2, all of them were too strong. RPBE's error is mostly that of NH₃ and two alkanes, which it binds too weakly or not at all. In rev-vdW-DF2, 7 differences between them of over 0.2 eV (0.61 on average) were 25% off, and 100% had the right sign. So rev-vdW-DF2 missed our pass mark (0.2 eV and 25%, with differences under 50% off and 85% right in sign). Trends between faces are barely tested. No measured case had a halogen, a precursor or a large ligand, or was on Mo or a compound.", "In all 26 whole reactions that were checked against tabulated enthalpies (of metal halides, carbonyls and RuO₄), all four methods put the way from the gaseous precursor to the film too far uphill, by a mean 1.6 to 1.9 eV a molecule (47% to 57% of the mean size). Their spread doesn't show this error, and how it's shared among the steps is unknown.", "That check is of clean faces. Among spectators only two values were checked, water's binding among O on Ru and CO's barrier to burning among O on Rh (with 0.44 of a layer, against the measured 0.5), and the mean absolute error was 0.18 eV (20% of the mean size) in rev-vdW-DF2, 0.33 (37%) in r²SCAN+rVV10, 0.18 (21%) in optB88-vdW and 0.27 (30%) in RPBE. These are too few for a pass.", "A lower arrangement may exist. A fragment that is no step's reactant has seldom had such a start.", "Of 161 random states and tops on covered faces, a search twice as long from another seed found one lower by over 0.1 eV for 29 (18%), by 1.12 eV at most, and only a higher one for 25. It found one for 1 of the 2 that had none.", "In 14 random cases with no spin in the narrower cells, VASP's r²SCAN+rVV10 gave the saddles' heights over their two ends within 0.008 eV of this program's on average (1.0% of their mean size), and 0.04 eV at worst."], "search": "The learned potential PET-MAD relaxed 112 starts, and then 144 changes to the lowest. The starts brought the free molecule down onto the layer or into a hole in it, or took its poses from the clean face, so a lower form may lie behind a barrier. One more had DFT's state on the clean face, held while the spectators settled. Some were set aside, as one of the slab's atoms left its site (12 starts); it bonded to a spectator (3 starts); a spectator rose out of contact with the slab (2 starts). Another learned potential relaxed the lowest again. DFT relaxed 5 of the proposed structures.", "reaction": "TaCl5(g) → TaCl5*", "its_energy_eV": {"covered": {"rev-vdW-DF2": -0.42, "r²SCAN+rVV10": -0.45, "optB88-vdW": -0.59, "RPBE": 0.23, "range": "0.82 eV, 194% of their mean size (0.17 eV without RPBE)", "signs": "differ, but only by RPBE's"}, "clean": {"rev-vdW-DF2": -1.81, "r²SCAN+rVV10": -1.86, "optB88-vdW": -1.66, "RPBE": -0.06}}, "rise_from_the_clean_face_eV": {"rev-vdW-DF2": 1.39, "r²SCAN+rVV10": 1.4, "optB88-vdW": 1.07, "RPBE": 0.29, "range": "1.11 eV, 107% of their mean size (0.33 eV without RPBE)", "signs": "agree"}, "in_rev-vdW-DF2": {"bonded": "it lies clear of the slab", "bonded_on_the_clean_face": "Ta to 5 Si and 2 Ta; Cl to 1 Si (×2); Cl to 1 Ta (×2)", "bonds_to_the_slab_Å": "none, and the nearest contact is 4.62 Å", "own_bonds_Å": {"Ta1–Cl2": 2.27, "Ta1–Cl3": 2.33, "Ta1–Cl4": 2.27, "Ta1–Cl5": 2.34, "Ta1–Cl6": 2.29}, "bader_charge_e": -0.0, "bader_charges_e": {"Ta1": 2.41, "Cl2": -0.46, "Cl3": -0.5, "Cl4": -0.46, "Cl5": -0.51, "Cl6": -0.48}, "work_function_eV": {"the_layer_alone": 5.4, "with_it": 5.36}, "wavenumbers_cm-1": "8 11 14 24 29 37 68 73 135 137 160 177 184 320 351 387 393 398", "to_the_nearest_spectators_Å": ["Cl6–Cl(l) 3.58", "Cl4–Cl(l) 3.63", "Cl6–Cl(l) 3.65"], "structure_Å": "Ta1 0.00 0.00 5.02; Cl2 -0.13 0.87 7.12; Cl3 1.31 -1.77 5.79; Cl4 -1.61 -1.47 4.37; Cl5 -1.27 1.77 4.17; Cl6 1.72 0.63 3.65; Cl(l) 2.23 -0.63 0.34; Cl(l) -4.06 -0.30 1.96; Cl(l) 3.97 3.02 2.04"}, "notes": ["TaCl5* is bound differently on the clean face (Ta to 5 Si and 2 Ta; Cl to 1 Si (×2); Cl to 1 Ta (×2)), so the two faces' values are of unlike states."], "doubts": ["Some of these results are doubtful; see the notes after them."], "notes_on_the_results": {"doubts": ["TaCl5*, with the layer, moves an atom of the slab by about 1.3 Å, so it doesn't simply lie on the face as that was cut."]}, "run_times": ["a search for a fragment's layers with the learned potential PET-MAD (108 atoms): 3,490 s on 16 vCPUs (AMD EPYC).", "anneals by molecular dynamics, and relaxations with a learned potential, and not DFT (99 atoms): 97 s on one shared H100.", "relaxations with a learned potential, and not DFT, 2 runs (99 to 105 atoms): 2 s each on one shared H100.", "rev-vdW-DF2 relaxation of a slab in our DFT code, 10 runs (99 to 105 atoms): 101 to 635 s each on 16 vCPUs (AMD EPYC, Intel Xeon).", "rev-vdW-DF2 single point on a slab in our DFT code, with a search for lower electronic states, 8 runs (99 to 105 atoms): 71 to 625 s each on 16 vCPUs (AMD EPYC, Intel Xeon).", "a search for a fragment's poses with the learned potential PET-MAD (93 atoms): 1,652 s on 16 vCPUs (AMD EPYC).", "a search for a fragment's poses among spectators with the learned potential PET-MAD (105 atoms): 1,383 s on 16 vCPUs (Intel Xeon).", "a search for spectators' places around a held fragment with the learned potential PET-MAD (105 atoms): 272 s on 16 vCPUs (AMD EPYC).", "r²SCAN+rVV10 single point on a slab in our DFT code, with a search for lower electronic states, 5 runs (99 to 105 atoms): 223 to 680 s each on 16 vCPUs (AMD EPYC, Intel Xeon).", "optB88-vdW single point on a slab in our DFT code, with a search for lower electronic states, 5 runs (99 to 105 atoms): 73 to 180 s each on 16 vCPUs (AMD EPYC, Intel Xeon).", "RPBE single point on a slab in our DFT code, with a search for lower electronic states, 5 runs (99 to 105 atoms): 56 to 88 s each on 16 vCPUs (AMD EPYC, Intel Xeon).", "rev-vdW-DF2 force constants of an adsorbate by finite differences in our DFT code (105 atoms): 874 s on 16 vCPUs (AMD EPYC).", "rev-vdW-DF2 relaxation with a molecule's height held in our DFT code, with the learned potential PET-MAD choosing the steps (105 atoms): 446 s on 16 vCPUs (Intel Xeon)."]}